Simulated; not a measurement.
{"formula": "Ca3P2", "space_group": "Ia-3", "property": "lattice thermal conductivity", "of": {"temperature_K": 600}, "method": {"name": "the phonons' Boltzmann equation with three-phonon, four-phonon and isotope scattering, and wave-like tunnelling between branches, on forces from r²SCAN+rVV10", "program": "The DFT code, phono3py 4.13 and FourPhonon 1.3, with our own scripts for the force constants", "known_error": "In our test of r²SCAN near 300 K on 44 crystals that are bonded in three dimensions, it lay typically 13% above single crystals' measured values and 50% above polycrystals', and one in ten was off by a factor of 2."}, "notes": ["The conductivity is a mean over directions, for the perfect lattice as it is at 0 K, whether or not that survives to this temperature.", "The force constants were fitted to the forces in 36 randomly displaced supercells, with Born charges found by perturbation theory with r²SCAN.", "The strongest bonds set the cubic forces' share, which says little of a loosely held atom.", "The carriers' medians are weighted by the heat that each mode carries, and that of the free path needn't be the product of the other two. These medians follow whichever modes still carry the heat, so more scattering can raise them.", "Branches are counted from the lowest at each wavevector.", "The phonons' mesh has 125 wavevectors, and a listed mode's share of the heat is that of all its equivalent wavevectors together. The modes nearest Γ also stand for the longer waves that the mesh misses, so their shares, and those of the lowest frequencies, depend on the mesh.", "Tunnelling between branches is in the conductivity, and is left out of the shares of the heat and of the medians.", "An element's sites are numbered in the order in which the structure lists them.", "Wavevectors q are in the reciprocal axes of the conventional cell.", "The remaining notes are on the crystal's structure and ground state.", "The gap in r²SCAN+rVV10 is typically 20 to 30% too narrow, by our tests."], "caution": "The crystal's structure or ground state is in some doubt; see the notes after the results.", "values": {"conductivity_W_per_m_K": 2.4, "isotopically_pure_conductivity_W_per_m_K": 2.5, "conductivity_in_100_nm_grains_W_per_m_K": 1.9, "frequency_below_which_heat_is_carried_in_100_nm_grains_cm-1": {"50%": 57, "90%": 170}, "percent_of_heat_by_the_lowest_three_branches_in_100_nm_grains": 53, "lattice_thermal_diffusivity_mm2_per_s": 1.8, "isochoric_heat_capacity_MJ_per_m3_K": 1.36, "heat_carriers": {"median_free_path_nm": 25, "median_speed_km_per_s": 2.7, "median_lifetime_ps": 9.1, "percent_of_heat_capacity_that_carries_half_the_heat": 0.78}, "frequency_below_which_heat_is_carried_cm-1": {"50%": 47, "90%": 133}, "percent_of_heat_by_frequency_cm-1": {"0 to 20": 8, "20 to 40": 23, "40 to 60": 32, "60 to 80": 13, "80 to 100": 8, "100 to 120": 4, "120 to 140": 3, "140 to 160": 1, "160 to 180": 2, "180 to 200": 2, "over 200": 5}, "percent_of_heat_by_branch": {"1": 22, "2": 19, "3": 22, "4": 2, "5": 3, "6": 1, "7 to 120": 29}, "modes_that_carry_the_most_heat": [{"branch": 3, "at": "q = (1/5, 1/5, 0)", "equivalent_wavevectors": 12, "frequency_cm-1": 41, "speed_km_per_s": 5.6, "lifetime_ps": 16, "percent_of_heat": 15.4}, {"branch": 1, "at": "q = (1/5, 1/5, 0)", "equivalent_wavevectors": 12, "frequency_cm-1": 19, "speed_km_per_s": 2.7, "lifetime_ps": 35, "percent_of_heat": 8.2}, {"branch": 2, "at": "q = (1/5, 1/5, 0)", "equivalent_wavevectors": 12, "frequency_cm-1": 23, "speed_km_per_s": 3.3, "lifetime_ps": 21, "percent_of_heat": 7.2}, {"branch": 1, "at": "q = (2/5, 1/5, 1/5)", "equivalent_wavevectors": 24, "frequency_cm-1": 36, "speed_km_per_s": 3.0, "lifetime_ps": 15, "percent_of_heat": 6.1}, {"branch": 2, "at": "q = (2/5, 1/5, 1/5)", "equivalent_wavevectors": 24, "frequency_cm-1": 37, "speed_km_per_s": 2.8, "lifetime_ps": 12, "percent_of_heat": 4.4}, {"branch": 3, "at": "q = (2/5, 0, 0)", "equivalent_wavevectors": 6, "frequency_cm-1": 55, "speed_km_per_s": 5.4, "lifetime_ps": 9.4, "percent_of_heat": 3.5}, {"branch": 5, "at": "q = (2/5, 1/5, 1/5)", "equivalent_wavevectors": 24, "frequency_cm-1": 70, "speed_km_per_s": 3.0, "lifetime_ps": 5.7, "percent_of_heat": 2.4}, {"branch": 1, "at": "q = (2/5, 2/5, 0)", "equivalent_wavevectors": 12, "frequency_cm-1": 38, "speed_km_per_s": 2.6, "lifetime_ps": 14, "percent_of_heat": 2.1}], "heat_capacity_weighted_anharmonic_linewidth_percent_of_frequency": 2.2, "cubic_forces_at_classical_thermal_displacements_percent_of_harmonic": 26, "four_phonon_percent_of_heat_carrying_phonons_scattering": 6, "tunnelling_percent_of_conductivity": 20}, "structure": {"cell": {"a": 13.36}, "sites": [["Ca", "48e", 0.0977, 0.1384, 0.632], ["P", "8a", 0, 0, 0], ["P", "24d", 0.2846, 0, 0.25]], "relaxed_in": "r²SCAN+rVV10", "starting_structure": "a guess, made by putting other elements into another crystal's structure, and relaxing or resizing it with learned potentials"}, "ground_state": {"method": "r²SCAN+rVV10", "program": "dft", "energy_above_hull_meV_per_atom": 29, "magnetic_order": "none"}, "notes_on_the_results": {"notes": ["The conductivity would be 6% higher without four-phonon scattering, and unchanged in the relaxation-time approximation.", "Our own correction for the longest sound waves, which phono3py's mesh samples poorly, gives 13% of the conductivity.", "The grains' walls are taken to scatter every phonon. The conductivity in grains includes 0.47 W/(m K) of tunnelling, which was calculated again with the walls' scattering added to the modes' widths.", "Tunnelling isn't calculated again for the mean values without four-phonon scattering and with one isotope of each element, but is held at 0.47 W/(m K).", "By the fitted force constants, the lowest optical mode at Γ is 77 cm⁻¹, with 56% of its kinetic energy on Ca and 44% on P (31% on P1 and 14% on P2); and the lowest mode of the waves that double the cell, at N, is 47 cm⁻¹, moving the atoms mostly across the wavevector, with 65% of its kinetic energy on Ca and 35% on P (25% on P2). A mode can be low because its atoms are heavy, so these shares needn't show which atom is held most loosely.", "A separate calculation of its harmonic spectrum, by frozen waves, found no imaginary mode at its own wavevectors.", "The remaining notes are on the crystal's structure and ground state.", "The crystal lies 29 meV per atom above another structure of this formula, one from OQMD in space group C2/m."]}, "run_times": {"this_property": ["Drawing of randomly displaced supercells: 2 s on 4 vCPUs (Intel Xeon).", "r²SCAN+rVV10 single point, 40 runs: from 18 s (160 atoms, 1 k-point) to 5.5 min (200 atoms, 4 k-points) on 16 vCPUs, summing to 45 min.", "r²SCAN DFPT permittivity and Born charges with their ground state (40 atoms, 3×3×3 k-mesh, further k-points of its own for the field's response): 43 s on 16 vCPUs (Intel Xeon).", "phono3py and FourPhonon, phonon Boltzmann transport with three-phonon scattering and randomly sampled four-phonon processes, after a fit of force constants to given forces (40 atoms, 125 three-phonon q-points): 3.8 min on 16 vCPUs (AMD EPYC).", "Together these used 13 vCPU-hours."]}}